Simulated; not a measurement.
{"formula": "In7AlP8", "space_group": "F-43m", "property": "point defect", "of": {"defect": "P on Al's site"}, "method": {"name": "r²SCAN+rVV10 supercell at one k-point, searched from several starting structures in PBEsol, corrected for its size, and set against HSE06's band edges", "program": "VASP 6.6.1, with our DFT code for the band edges and the permittivity, and pydefect 0.10.1 for the correction", "known_error": "This sort of defect wasn't checked systematically, but donors' levels deeper than 0.1 eV were 0.4 eV from measured ones on average, and anion vacancies' 0.6 eV; formation energies were 0.5 eV off for Schottky and Frenkel pairs, nearly all in halides, and a like calculation of neutral oxygen vacancies was 0.8 eV off."}, "notes": ["Charges from +2 to −2 were calculated, in a supercell of 64 atoms whose images lie 11.7 Å apart. There, at one mean-value k-point, away from Γ, VASP relaxed 15 defect structures with PBEsol, and then, with r²SCAN+rVV10, the best at each charge that the defect held. A relaxation stops, often at its first step in the second functional, once it is predicted to gain under 4 meV more in the first or 8 meV in the second, and that gain is counted. One that runs out of steps may have up to 50 meV left. The size correction (after Kumagai and Oba) uses a static permittivity of 12.0.", "The remaining notes are on the crystal's structure and ground state.", "The gap in r²SCAN+rVV10 is typically 20 to 30% too narrow, by our tests."], "caution": "Some of these results are doubtful; see the notes after them.", "structure": {"cell": {"a": 11.663}, "sites": [["In", "4a", 0, 0, 0], ["In", "24g", 0.0006, 0.25, 0.25], ["Al", "4b", 0.5, 0.5, 0.5], ["P", "16e", 0.3806, 0.3806, 0.3806], ["P", "16e", 0.875, 0.875, 0.875]], "relaxed_in": "r²SCAN+rVV10", "starting_structure": "an ordered model of a disordered alloy, made by putting other elements into a structure from the Materials Project or the Crystallography Open Database and relaxing it with the learned potential PET-OMat"}, "values": {"host_band_gap_eV": 1.7, "stable_charges": [2, 1, 0, -1], "transition_levels": [{"charges": "+2/+1", "above_valence_band_eV": 0.72, "below_conduction_band_eV": 0.97}, {"charges": "+1/0", "above_valence_band_eV": 0.95, "below_conduction_band_eV": 0.74}, {"charges": "0/-1", "above_valence_band_eV": 1.61, "below_conduction_band_eV": 0.08}], "formation_energy_with_fermi_level_at_valence_band_top_eV": {"+2": 0.21, "+1": 0.94, "0": 1.89, "-1": 3.51, "-2": 5.58}, "formation_energy_with_fermi_level_in_mid_gap_eV": 1.79, "growth_for_these_energies": {"favours_the_defect": "most", "chemical_potentials_from_elements_at_0_K_eV": {"P": 0.0, "Al": -1.46}, "in_equilibrium_with": ["the phases into which the crystal would decompose, in its place", "elemental P", "solid InP from the Materials Project"]}, "opposite_growth": {"chemical_potentials_from_elements_at_0_K_eV": {"P": -0.7, "Al": -0.76}, "in_equilibrium_with": ["the phases into which the crystal would decompose, in its place", "elemental In", "solid InAlP₂ from Alexandria"], "adds_to_formation_energy_eV": 1.41}, "unpaired_electrons": {"+2": 0, "+1": 1, "0": 0, "-1": 1}, "capture_of_a_carrier": {"charge_before": 0, "captures": "hole", "zero_phonon_line_eV": 0.95, "relaxation_energy_eV": 0.21, "mean_phonon_energy_meV": 29, "huang_rhys_factor": 7.2, "classical_barrier_to_nonradiative_capture_eV": 0.67, "emission_peak_if_radiative_eV": 0.75, "emission_width_at_300_K_eV": 0.26}}, "ground_state": {"method": "r²SCAN+rVV10", "program": "our DFT code", "energy_above_hull_meV_per_atom": 9, "magnetic_order": "none"}, "notes_on_the_results": {"notes": ["Aligned by the mean electrostatic potential, HSE06's valence-band top lies 0.24 eV below r²SCAN+rVV10's, and its conduction-band bottom 0.11 eV above r²SCAN+rVV10's, whose gap is 1.35 eV with the supercell's settings. Unless it is said below, a deep level stays put while those edges move, so its depth changes by that edge's shift.", "At a charge of +2, it has 4 P at 2.27 Å, where Al had 4 P at 2.41 Å. At a charge of +1, with one unpaired electron and 64% of the atoms' spin on four P, it has 4 P at 2.29 to 2.36 Å, where Al had 4 P at 2.41 Å. At a charge of 0, it has 4 P at 2.33 to 2.46 Å, where Al had 4 P at 2.41 Å. At a charge of −1, with one unpaired electron and 47% of the atoms' spin on one P, it has 3 P at 2.34 Å, where Al had 4 P at 2.41 Å, and lies 1.0 Å off the site.", "At a charge of −2 it or the atoms near it can rearrange, but the best such structure that was found misses being stable by 0.38 eV where it comes nearest: it has 3 P at 2.32 to 2.42 Å, where Al had 4 P at 2.41 Å, and lies 0.8 Å off the site.", "These energies put the crystal 9 meV per atom above its competing phases of other formulas, which is within the functional's error, so it is taken as level with them, which narrows the chemical potentials' range or fixes them.", "At a charge of 0 the defect can capture a hole from the valence-band top, which frees 0.95 eV. The atoms then move, by 2.5 amu^½ Å in mass-weighted distance, and give 0.21 eV to phonons, so the emission peaks at 0.75 eV. Of that relaxation, 0.03 eV is the correction for the cell's size, mostly for the ions' polarisation beyond it. The motion and its forces are only those within the cell. By the forces that set off that motion, the phonons' mean energy is 29 meV, and so the Huang–Rhys factor is 7.2. That makes the band 0.18 eV wide at half its height in the cold, and 0.26 eV at 300 K. The two states' parabolas cross 0.67 eV up, which is the classical barrier to capture without light. Any error in HSE06's gap passes into these energies. Stiff modes rule the phonons' mean energy, so the Huang–Rhys factor is a lower bound. In our tests in GaN, this method's emission peaks were 0.15 to 0.9 eV too low.", "The level (0/−1) lies inside r²SCAN's own conduction band, and would leave the gap if it moved with that edge to HSE06's. The level (0/−1) lies so near the conduction-band bottom that the charge −1 may not be stable. The charge +1 is stable by only 0.12 eV, which is within this method's error, so it may not be stable at all. Only the nearest neighbours are listed, so longer bonds may be left out."]}, "run_times": {"this_property": ["Our DFT code, r²SCAN single point, 2 runs (16 atoms): 6 s (3×3×3 k-mesh) and 10 s (5×5×5 k-mesh) on 4 vCPUs (AMD EPYC).", "Our DFT code, r²SCAN single point with band energies, 3 runs (16 atoms): from 11 s (3×3×3 k-mesh, bands at 2 k-points) to 17 s (4×4×4 k-mesh, bands at 4 k-points) on 4 vCPUs (AMD EPYC), summing to 42 s.", "Our DFT code, HSE06 single point (16 atoms, 4×4×4 k-mesh): 47 s on 16 vCPUs (AMD EPYC).", "Our DFT code, r²SCAN DFPT Γ-point phonons, permittivity and Born charges with their ground state (16 atoms, 4×4×4 k-mesh, 4×4×4 k-mesh for the density and further k-points of its own for the field's response): 74 s on 16 vCPUs (AMD EPYC).", "pydefect, finite-size charge corrections, 17 runs: 2 to 3 s each on 4 vCPUs, summing to 40 s.", "Its runs, timed or not, include those on the perfect crystal, and any on an element, but not those behind its hull of competing phases."]}}